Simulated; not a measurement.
{"material": "amorphous SiO₂/largely crystalline HfO₂ with an oxide layer of 50% Nb and 50% Sc, at 10.9×10¹⁴ cations/cm²", "family": "thinner and thicker dipole layers between amorphous silica and largely crystalline hafnia", "design": {"dopant": "Nb", "codopant": "Sc", "share": 50, "cations": 12}, "added_cations_1e14_per_cm2": {"Nb": 5.44, "Sc": 5.44}, "method": "Learned potentials made this structure. NEP89 quenched the two films, and PET-MAD relaxed them, and then, with every mass set to 25 u, melted the middle of the stack at 5000 K, held it at 3200 K for 4.5 ps, cooled it to 1400 K in 9 ps and then to 100 K, and relaxed it. r²SCAN at 500 eV (PAW, Γ point, dipole correction) then relaxed it for up to 12 steps, towards 0.12 eV/Å. Atoms tagged 0 stayed where the potentials put them, and those tagged 2 moved as one body. The undoped stacks' and crystalline oxides' values were calculated beforehand in the DFT code, with the same PAW files. A threshold shift is the vacuum step of a blank, which is the same stack with a layer of HfO₂, less this stack's. The blank's layer has as many cations as this one. What HSE06 adds to the blank is taken from a blank with eight. No cell was tested for whether bonds still join the silica to the hafnia.", "check_against_measurements": "At this dose the method failed its check. With La, Al and Y, mean shifts from the blank were 0.37 V off, where predicting no shift gives 0.29, though the three came out in the measured order. From the stack with no layer, which wasn't the check's zero, they were 0.20 V off. The measured values were interpolated or scaled from other doses, and the other elements and quantities are unchecked at this one. No measured shift was compared for Nb. Measured with Sc alone, in other stacks: −0.05 V for a whole film of its oxide, with fixed charge taken out (Adachi et al., ECS Transactions 11(4), 157, 2007).", "limits": "There is no silicon channel, gate metal or fixed charge, and the layer was put at the interface by hand. The potentials have no explicit long-range electrostatics. PET-MAD's energies favour large dipoles more than r²SCAN's do, so it probably exaggerates differences between layers. The slab's free faces can set its gap. The melt's height is fixed by an assumed volume for each oxide, which the added thickness mostly repeats.", "note": "This is one small glass. Its step scatters from glass to glass by 0.6 to 1.2 V, depending on the layer, so only the mean of many is a prediction. A state's shares are as the DFT code divides it among the atoms, and another division would give other shares.", "zero_of_the_shifts": "The blank only adds HfO₂ to HfO₂, which should shift nothing, yet its vacuum step lies 0.41 ± 0.05 V from that of the stack with no layer, for an unknown cause. So the zero of these shifts is unsure by about that much, and those from the blank were mostly more negative than the measured ones. This layer's mean shift is negative from the blank and positive from the stack with no layer, so the calculation doesn't show which way it moves a threshold.", "threshold_shift_of_all_cells_V": {"mean": -0.199, "standard_error": 0.065, "cells": 128, "mean_from_the_stack_with_no_layer": 0.211}, "r2SCAN": {"vacuum_step_hafnia_less_silica_eV": -1.65, "slab_gap_eV": 3.765, "highest_filled_state_shares": {"O": 0.95, "Si": 0.02, "Hf": 0.0, "Nb": 0.01, "Sc": 0.02}, "lowest_empty_state_shares": {"O": 0.33, "Si": 0.0, "Hf": 0.04, "Nb": 0.52, "Sc": 0.1}, "threshold_shift_V": 0.582, "largest_force_left_eV_per_angstrom": 0.115, "dopants": {"Nb": {"effective_coordination_number": 4.35, "oxygen_bond_angstrom": 1.905, "share_of_its_oxygens_on_Si": 0.17, "share_of_its_oxygens_on_Hf": 0.38}, "Sc": {"effective_coordination_number": 4.47, "oxygen_bond_angstrom": 2.057, "share_of_its_oxygens_on_Si": 0.54, "share_of_its_oxygens_on_Hf": 0.17}}, "Si_O_Si_bridges": 42, "oxygens_on_one_Si": 13, "O_O_bonds": 0}, "structure_from_the_learned_potentials": {"cell_angstrom": [10.5, 10.5, 31.0], "elements": "O O Si O Si O Si O O O O Si O Si O O Si O O O O O O Si O O O O Si O O O Si Si Si O O Si O O Si O Si O O Si Si O O Si O Si Si O Si Si O O O O O O O O O O O Si O O Si Si Hf O O Hf O Hf Hf O O O O O O Hf O Hf O O O O O Hf Hf O Hf Hf O O Hf Hf O O Hf Hf Hf O O Hf O Hf O O O O O O Hf Hf O O O Hf O Hf O O O O O O O O O O O O Hf O O O Hf Hf O O Nb O Nb O Nb Nb O O Sc O Sc Sc O O Sc O O O O O O Nb O O O Sc Sc Nb O O O O O O", "tags": "111000110001001010101111110011110111101001001100010100001011100110110101222222112212222211212222122111211211212111222212121211211121111121121121111111111111111111111111111111111111", "positions_angstrom": [[6.678, 2.736, 10.82], [3.267, 5.858, 10.014], [7.443, 5.192, 12.092], [10.055, 2.446, 9.201], [4.059, 4.326, 6.251], [10.076, 6.903, 8.043], [2.269, 6.694, 10.967], [5.111, 6.342, 14.629], [9.13, 8.247, 6.165], [6.52, 6.773, 8.006], [8.006, 0.011, 6.097], [4.306, 8.786, 10.839], [5.602, 4.932, 6.186], [1.937, 6.441, 5.944], [1.253, 7.489, 9.979], [5.473, 0.71, 6.834], [8.199, 9.161, 15.471], [7.048, 4.171, 8.238], [7.213, 9.174, 12.164], [9.766, 10.467, 7.95], [8.899, 0.707, 10.525], [5.499, 8.038, 10.068], [3.45, 9.626, 9.743], [3.218, 0.723, 9.652], [4.781, 3.846, 9.751], [6.945, 5.266, 10.544], [3.003, 5.303, 5.405], [2.064, 6.485, 7.569], [10.471, 7.82, 13.6], [4.273, 2.781, 12.565], [1.997, 3.608, 9.696], [1.731, 3.429, 13.828], [3.913, 1.186, 6.678], [8.224, 8.04, 11.68], [6.38, 3.993, 9.735], [4.71, 9.732, 12.09], [6.835, 2.121, 16.352], [9.46, 9.825, 6.46], [2.548, 5.415, 15.497], [7.665, 1.368, 8.291], [1.809, 9.397, 6.201], [8.082, 7.863, 10.062], [6.841, 5.403, 7.183], [6.835, 9.361, 8.21], [9.746, 8.264, 12.195], [0.896, 2.503, 10.183], [6.793, 7.977, 9.065], [0.389, 10.054, 5.676], [3.007, 0.001, 5.968], [6.173, 9.974, 13.112], [3.948, 2.685, 5.959], [3.336, 4.431, 9.304], [1.074, 7.456, 8.404], [0.328, 6.162, 5.638], [9.141, 1.09, 8.966], [9.542, 6.713, 6.516], [4.202, 4.376, 17.997], [3.537, 4.511, 7.732], [4.512, 1.325, 10.426], [0.224, 2.817, 11.615], [8.764, 4.275, 12.23], [3.166, 1.264, 8.123], [1.465, 8.93, 7.764], [7.239, 4.997, 15.351], [3.271, 7.796, 11.646], [2.218, 7.992, 5.439], [1.402, 8.49, 13.73], [5.34, 2.005, 11.64], [8.254, 5.712, 6.403], [1.768, 1.122, 10.265], [6.946, 0.243, 7.34], [5.83, 4.904, 14.531], [9.809, 8.835, 25.157], [2.805, 2.338, 23.588], [8.054, 4.742, 25.584], [8.057, 0.928, 24.069], [9.803, 2.34, 23.586], [4.556, 0.928, 24.072], [4.561, 5.093, 20.278], [8.042, 1.203, 21.994], [2.805, 7.586, 23.572], [1.057, 9.98, 25.589], [8.064, 8.938, 21.807], [8.06, 9.984, 25.59], [9.807, 5.058, 23.769], [6.308, 8.836, 25.161], [6.306, 10.312, 23.78], [1.058, 6.173, 24.052], [1.381, 4.559, 18.159], [8.045, 3.725, 21.573], [4.554, 9.983, 25.595], [6.232, 4.606, 12.975], [9.812, 7.586, 23.569], [2.807, 3.591, 25.17], [6.306, 3.594, 25.165], [8.055, 2.298, 25.541], [2.77, 2.419, 21.533], [9.805, 3.592, 25.168], [9.808, 10.312, 23.773], [9.456, 8.337, 14.844], [4.707, 0.008, 20.072], [8.037, 5.133, 20.138], [4.558, 2.296, 25.545], [4.516, 9.001, 21.553], [6.322, 7.798, 21.408], [1.057, 0.927, 24.068], [9.815, 2.565, 21.487], [1.077, 6.517, 21.902], [1.057, 7.537, 25.528], [9.846, 7.84, 21.359], [1.057, 4.736, 25.585], [1.098, 5.147, 20.302], [4.592, 6.442, 21.893], [2.769, 0.997, 20.026], [6.307, 5.059, 23.764], [8.06, 7.544, 25.523], [6.302, 2.338, 23.585], [2.809, 5.056, 23.771], [2.87, 7.816, 21.413], [8.057, 6.176, 24.05], [3.582, 9.053, 19.137], [4.558, 4.74, 25.586], [8.067, 6.446, 21.851], [2.806, 8.834, 25.16], [9.546, 1.262, 19.95], [8.025, 10.375, 20.399], [1.052, 2.293, 25.542], [8.783, 1.977, 13.857], [1.28, 8.983, 21.072], [4.561, 3.718, 21.769], [6.309, 7.589, 23.571], [7.747, 6.715, 12.518], [1.536, 7.184, 17.517], [0.959, 1.203, 21.85], [8.723, 10.28, 16.518], [2.847, 3.725, 19.982], [4.56, 7.543, 25.523], [1.276, 9.938, 17.974], [6.29, 2.564, 21.487], [2.807, 10.311, 23.776], [9.957, 3.906, 19.833], [6.31, 6.323, 19.959], [4.557, 6.175, 24.05], [0.775, 0.158, 19.778], [9.822, 6.354, 19.97], [9.647, 9.256, 19.854], [2.596, 8.707, 17.552], [2.843, 6.322, 19.975], [2.798, 5.693, 17.163], [4.594, 1.181, 21.858], [2.785, 2.607, 18.184], [9.947, 3.771, 17.762], [10.188, 6.22, 13.944], [9.666, 2.39, 16.528], [8.69, 2.16, 11.864], [6.274, 1.08, 12.638], [5.93, 3.139, 17.85], [5.224, 7.849, 15.762], [7.473, 10.221, 14.442], [4.128, 7.091, 17.317], [3.175, 9.426, 13.827], [6.157, 3.829, 19.802], [6.446, 1.218, 19.966], [2.764, 2.607, 16.354], [3.346, 9.071, 15.875], [4.498, 1.701, 18.341], [8.102, 4.12, 18.226], [3.296, 2.694, 14.312], [1.061, 3.745, 21.761], [7.314, 7.923, 16.025], [1.445, 5.783, 11.954], [8.719, 6.241, 15.434], [0.336, 4.52, 12.868], [8.322, 1.453, 15.564], [4.879, 3.695, 15.058], [6.395, 9.216, 19.865], [1.014, 2.06, 18.517], [9.883, 5.199, 16.628], [5.265, 9.26, 14.294], [3.076, 0.874, 14.135]]}, "structure_after_r2SCAN": {"cell_angstrom": [10.5, 10.5, 31.0], "elements": "O O Si O Si O Si O O O O Si O Si O O Si O O O O O O Si O O O O Si O O O Si Si Si O O Si O O Si O Si O O Si Si O O Si O Si Si O Si Si O O O O O O O O O O O Si O O Si Si Hf O O Hf O Hf Hf O O O O O O Hf O Hf O O O O O Hf Hf O Hf Hf O O Hf Hf O O Hf Hf Hf O O Hf O Hf O O O O O O Hf Hf O O O Hf O Hf O O O O O O O O O O O O Hf O O O Hf Hf O O Nb O Nb O Nb Nb O O Sc O Sc Sc O O Sc O O O O O O Nb O O O Sc Sc Nb O O O O O O", "tags": "111000110001001010101111110011110111101001001100010100001011100110110101222222112212222211212222122111211211212111222212121211211121111121121121111111111111111111111111111111111111", "positions_angstrom": [[6.698, 2.741, 10.792], [3.295, 5.865, 9.989], [7.49, 5.217, 12.059], [10.055, 2.446, 9.201], [4.059, 4.326, 6.251], [10.076, 6.903, 8.043], [2.302, 6.693, 10.948], [5.199, 6.339, 14.579], [9.13, 8.247, 6.165], [6.52, 6.773, 8.006], [8.006, 0.011, 6.097], [4.326, 8.785, 10.824], [5.602, 4.932, 6.186], [1.937, 6.441, 5.944], [1.264, 7.48, 9.979], [5.473, 0.71, 6.834], [8.28, 9.189, 15.424], [7.048, 4.171, 8.238], [7.267, 9.211, 12.117], [9.766, 10.467, 7.95], [8.907, 0.698, 10.518], [5.509, 8.024, 10.065], [3.465, 9.625, 9.737], [3.228, 0.721, 9.646], [4.784, 3.837, 9.752], [6.923, 5.284, 10.537], [3.003, 5.303, 5.405], [2.064, 6.485, 7.569], [10.526, 7.823, 13.54], [4.321, 2.841, 12.526], [2.003, 3.61, 9.683], [1.782, 3.433, 13.804], [3.913, 1.186, 6.678], [8.26, 8.057, 11.646], [6.379, 4.004, 9.729], [4.754, 9.722, 12.07], [6.931, 2.103, 16.304], [9.46, 9.825, 6.46], [2.645, 5.463, 15.382], [7.665, 1.368, 8.291], [1.809, 9.397, 6.201], [8.098, 7.86, 10.037], [6.841, 5.403, 7.183], [6.835, 9.361, 8.21], [9.791, 8.259, 12.139], [0.911, 2.497, 10.168], [6.793, 7.977, 9.065], [0.389, 10.054, 5.676], [3.007, 0.001, 5.968], [6.229, 9.995, 13.075], [3.948, 2.685, 5.959], [3.346, 4.43, 9.301], [1.074, 7.456, 8.404], [0.328, 6.162, 5.638], [9.141, 1.09, 8.966], [9.542, 6.713, 6.516], [4.277, 4.41, 17.914], [3.537, 4.511, 7.732], [4.52, 1.323, 10.421], [0.259, 2.808, 11.604], [8.83, 4.326, 12.132], [3.166, 1.264, 8.123], [1.465, 8.93, 7.764], [7.31, 5.013, 15.367], [3.297, 7.797, 11.63], [2.218, 7.992, 5.439], [1.455, 8.492, 13.674], [5.363, 2.021, 11.613], [8.254, 5.712, 6.403], [1.778, 1.115, 10.256], [6.946, 0.243, 7.34], [5.917, 4.897, 14.524], [9.888, 8.903, 25.026], [2.884, 2.405, 23.457], [8.133, 4.809, 25.453], [8.137, 0.995, 23.938], [9.882, 2.408, 23.454], [4.635, 0.995, 23.941], [4.64, 5.147, 20.148], [8.117, 1.261, 21.865], [2.885, 7.653, 23.441], [1.136, 10.047, 25.458], [8.141, 8.994, 21.679], [8.139, 10.052, 25.459], [9.886, 5.126, 23.638], [6.387, 8.904, 25.03], [6.385, 10.38, 23.649], [1.138, 6.241, 23.921], [1.478, 4.575, 18.052], [8.124, 3.782, 21.44], [4.633, 10.051, 25.464], [6.348, 4.572, 12.985], [9.891, 7.654, 23.438], [2.887, 3.659, 25.039], [6.386, 3.662, 25.034], [8.134, 2.366, 25.41], [2.846, 2.479, 21.412], [9.884, 3.66, 25.036], [9.888, 10.38, 23.642], [9.512, 8.35, 14.776], [4.787, 0.077, 19.94], [8.113, 5.185, 20.006], [4.637, 2.364, 25.414], [4.587, 9.069, 21.432], [6.394, 7.857, 21.277], [1.136, 0.994, 23.936], [9.892, 2.624, 21.36], [1.152, 6.582, 21.772], [1.136, 7.605, 25.397], [9.922, 7.891, 21.226], [1.136, 4.803, 25.454], [1.179, 5.201, 20.187], [4.669, 6.507, 21.761], [2.842, 1.074, 19.884], [6.386, 5.127, 23.633], [8.139, 7.611, 25.392], [6.381, 2.406, 23.454], [2.888, 5.124, 23.64], [2.952, 7.88, 21.284], [8.137, 6.244, 23.919], [3.67, 9.12, 19.017], [4.638, 4.808, 25.455], [8.146, 6.503, 21.722], [2.886, 8.902, 25.029], [9.612, 1.32, 19.825], [8.102, 10.426, 20.275], [1.132, 2.36, 25.411], [8.816, 2.036, 13.791], [1.36, 9.045, 20.95], [4.642, 3.779, 21.646], [6.388, 7.656, 23.44], [7.762, 6.745, 12.498], [1.608, 7.194, 17.419], [1.038, 1.261, 21.714], [8.832, 10.298, 16.46], [2.915, 3.788, 19.886], [4.64, 7.61, 25.392], [1.37, 9.979, 17.864], [6.373, 2.623, 21.353], [2.886, 10.378, 23.645], [10.047, 3.963, 19.729], [6.391, 6.384, 19.83], [4.636, 6.242, 23.92], [0.841, 0.21, 19.653], [9.895, 6.411, 19.84], [9.726, 9.308, 19.728], [2.665, 8.717, 17.456], [2.92, 6.38, 19.852], [2.877, 5.705, 17.052], [4.672, 1.241, 21.722], [2.851, 2.63, 18.113], [10.035, 3.782, 17.667], [10.233, 6.229, 13.895], [9.762, 2.421, 16.419], [8.727, 2.2, 11.807], [6.282, 1.096, 12.62], [6.008, 3.169, 17.741], [5.31, 7.854, 15.702], [7.561, 10.241, 14.386], [4.196, 7.119, 17.252], [3.24, 9.443, 13.766], [6.235, 3.89, 19.686], [6.537, 1.284, 19.827], [2.821, 2.633, 16.292], [3.407, 9.079, 15.787], [4.588, 1.74, 18.239], [8.187, 4.125, 18.137], [3.362, 2.716, 14.263], [1.14, 3.807, 21.655], [7.392, 7.957, 15.989], [1.513, 5.768, 11.946], [8.781, 6.278, 15.395], [0.384, 4.518, 12.84], [8.404, 1.464, 15.488], [4.962, 3.692, 15.054], [6.466, 9.273, 19.748], [1.064, 2.112, 18.425], [9.972, 5.235, 16.569], [5.346, 9.29, 14.27], [3.167, 0.895, 14.085]]}, "run_times": ["melt and quench of 2 cells with the learned potential PET-MAD, 64 runs (180 atoms): 2,268 to 5,567 s each on 4 vCPUs (AMD EPYC, Intel Xeon).", "r²SCAN relaxation, 128 runs (180 atoms): 93 to 1,139 s each on 16 vCPUs (AMD EPYC, Intel Xeon).", "HSE06 single point, 4 runs (180 atoms): 490 to 1,133 s each on 16 vCPUs (AMD EPYC, Intel Xeon)."]}